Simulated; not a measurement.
{"material": "amorphous SiO₂/largely crystalline HfO₂ with an oxide layer of 50% Sn and 50% Zr", "family": "dipole layers between amorphous silica and largely crystalline hafnia", "design": {"dopant": "Zr", "codopant": "Sn", "share": 50}, "added_cations_1e14_per_cm2": {"Sn": 3.63, "Zr": 3.63}, "method": "Learned potentials made this structure. NEP89 quenched the two films, and PET-MAD relaxed them, and then, with every mass set to 25 u, melted the middle of the stack at 5000 K, held it at 3200 K for 4.5 ps, cooled it to 1400 K in 9 ps and then to 100 K, and relaxed it. r²SCAN at 500 eV (PAW, Γ point, dipole correction) then relaxed it for up to 12 steps, towards 0.12 eV/Å. Atoms tagged 0 stayed where the potentials put them, and those tagged 2 moved as one body. The undoped stacks' and crystalline oxides' values were calculated beforehand in the DFT code, with the same PAW files. A threshold shift is the vacuum step of a blank, which is the same stack with a layer of HfO₂, less this stack's.", "check_against_measurements": "This method missed its check: for six elements, differences between mean shifts were 0.32 V off, where 0.25 was allowed and predicting no change gives 0.44. That supports a large change's direction, and not its size. The other quantities are unchecked. No measured shift was compared for Sn. No measured shift was compared for Zr.", "limits": "There is no silicon channel, gate metal or fixed charge, and the layer was put at the interface by hand. The potentials have no explicit long-range electrostatics. PET-MAD's energies favour large dipoles more than r²SCAN's do, so it probably exaggerates differences between layers. The slab's free faces can set its gap. The melt's height is fixed by an assumed volume for each oxide, which the added thickness mostly repeats.", "note": "This is one small glass. Its step scatters from glass to glass by 0.6 to 1.2 V, depending on the layer, so only the mean of many is a prediction. A state's shares are as the DFT code divides it among the atoms, and another division would give other shares.", "zero_of_the_shifts": "The blank only adds HfO₂ to HfO₂, which should shift nothing, yet its vacuum step lies 0.26 ± 0.05 V from that of the stack with no layer, for an unknown cause. So the zero of these shifts is unsure by about that much, and those from the blank were mostly more negative than the measured ones. This layer's mean shift is negative from the blank and positive from the stack with no layer, so the calculation doesn't show which way it moves a threshold.", "threshold_shift_of_all_cells_V": {"mean": -0.092, "standard_error": 0.066, "cells": 121, "mean_from_the_stack_with_no_layer": 0.193}, "r2SCAN": {"vacuum_step_hafnia_less_silica_eV": -1.855, "slab_gap_eV": 3.0, "highest_filled_state_shares": {"O": 0.93, "Si": 0.07, "Hf": 0.0, "Zr": 0.0, "Sn": 0.0}, "lowest_empty_state_shares": {"O": 0.57, "Si": 0.03, "Hf": 0.05, "Zr": 0.05, "Sn": 0.29}, "threshold_shift_V": 0.579, "largest_force_left_eV_per_angstrom": 0.066, "dopants": {"Sn": {"effective_coordination_number": 5.19, "oxygen_bond_angstrom": 2.044, "share_of_its_oxygens_on_Si": 0.4, "share_of_its_oxygens_on_Hf": 0.47}, "Zr": {"effective_coordination_number": 4.6, "oxygen_bond_angstrom": 2.052, "share_of_its_oxygens_on_Si": 0.31, "share_of_its_oxygens_on_Hf": 0.5}}, "Si_O_Si_bridges": 42, "oxygens_on_one_Si": 11, "O_O_bonds": 0}, "structure_from_the_learned_potentials": {"cell_angstrom": [10.5, 10.5, 29.0], "elements": "O O O O O O Si O Si Si Si O O O O O Si Si Si O O O O O O Si Si Si O O O Si O O O O Si O O O O Si O O O O Si Si O O Si Si O O Si O O O O O Si Si Si Si O O O Si O O O Si O O Hf O O Hf Hf Hf O O O Hf O O O O Hf O O O Hf O O Hf O O O O Hf O Hf O O Hf O O O O O O Hf Hf Hf O Hf Hf O O O Hf Hf O Hf O O O Hf O Hf O O O O O O O O Hf Hf O O Hf O O O O Zr O O O Sn Zr O O O Sn Zr O Zr Sn O O O O Sn O", "tags": "010001100100101110101101100111011110100001101111011100001100000110101010222211121121122122122121222111221222211122111111122211121211212121222211111111111111111111111111", "positions_angstrom": [[2.609, 7.785, 8.125], [4.961, 3.735, 12.327], [5.663, 5.964, 8.342], [4.306, 8.141, 6.176], [8.296, 1.01, 6.013], [7.374, 8.331, 11.909], [3.024, 10.031, 12.649], [8.242, 5.737, 7.337], [5.286, 4.387, 8.276], [6.94, 5.344, 13.368], [10.488, 8.053, 6.29], [6.395, 3.799, 7.266], [2.844, 3.212, 11.128], [2.153, 3.563, 5.556], [5.533, 3.827, 9.764], [0.797, 9.617, 9.583], [3.415, 4.252, 12.256], [8.825, 5.439, 5.85], [1.27, 8.128, 9.022], [3.838, 4.085, 7.614], [4.208, 1.322, 9.59], [10.425, 3.966, 10.28], [0.274, 1.742, 5.846], [6.952, 5.126, 11.751], [7.716, 0.266, 12.686], [6.728, 1.001, 6.343], [0.624, 3.317, 6.091], [7.641, 9.225, 13.25], [7.612, 6.844, 9.66], [8.736, 9.096, 9.64], [6.477, 1.127, 7.971], [5.479, 0.441, 9.07], [2.549, 0.59, 11.498], [6.472, 0.181, 10.332], [7.159, 2.491, 11.334], [6.797, 8.0, 7.361], [0.685, 3.25, 9.183], [1.538, 8.068, 5.773], [9.853, 0.628, 8.041], [2.889, 5.972, 6.101], [6.051, 10.086, 5.92], [2.417, 7.173, 11.727], [9.15, 0.876, 10.529], [4.785, 4.361, 5.197], [3.248, 8.563, 11.933], [1.662, 1.968, 9.316], [2.866, 1.746, 10.429], [9.8, 10.308, 9.46], [9.567, 6.902, 5.552], [2.712, 4.14, 13.684], [7.635, 0.955, 11.197], [8.318, 7.882, 10.64], [9.976, 4.324, 5.521], [4.895, 9.647, 8.241], [7.15, 6.618, 8.154], [6.222, 2.207, 5.36], [3.309, 5.802, 11.705], [1.595, 7.238, 10.325], [7.487, 4.775, 5.087], [0.604, 3.731, 7.645], [3.409, 4.463, 6.08], [5.507, 8.925, 6.923], [6.265, 3.812, 5.646], [6.177, 3.77, 11.255], [4.428, 0.018, 13.277], [0.049, 7.833, 7.942], [7.459, 3.959, 14.021], [2.859, 7.511, 6.541], [9.617, 7.217, 11.296], [9.984, 9.557, 5.942], [1.928, 10.014, 13.864], [9.77, 0.587, 6.434], [8.907, 3.551, 21.898], [1.914, 8.802, 21.905], [7.158, 10.215, 22.384], [3.658, 1.156, 23.913], [5.459, 1.858, 18.201], [3.831, 0.515, 18.364], [1.914, 3.3, 19.862], [5.409, 2.303, 23.486], [5.351, 6.944, 17.47], [1.445, 2.872, 16.137], [3.663, 8.847, 23.864], [10.392, 2.011, 16.948], [7.226, 7.451, 19.498], [1.91, 6.08, 22.096], [7.16, 6.406, 23.908], [0.013, 0.179, 16.202], [7.159, 4.965, 22.382], [1.91, 3.552, 21.901], [8.602, 9.616, 17.997], [5.412, 3.549, 21.9], [3.659, 10.215, 22.387], [0.468, 8.17, 15.959], [8.909, 8.8, 21.902], [7.057, 5.785, 18.247], [0.161, 6.406, 23.91], [5.408, 0.828, 22.098], [7.16, 1.157, 23.908], [8.598, 2.127, 18.082], [0.37, 5.798, 18.552], [3.668, 4.65, 20.281], [8.908, 2.303, 23.484], [3.661, 3.598, 23.858], [3.924, 7.354, 19.834], [1.912, 7.551, 23.488], [1.91, 0.83, 22.097], [0.159, 1.158, 23.911], [3.661, 6.404, 23.909], [3.66, 9.899, 20.2], [10.371, 7.44, 19.611], [3.475, 2.086, 19.658], [0.159, 10.217, 22.386], [3.66, 4.965, 22.382], [8.944, 8.79, 19.804], [7.156, 2.15, 20.056], [5.397, 3.228, 19.781], [3.654, 5.872, 18.476], [7.119, 4.677, 20.157], [3.245, 5.697, 16.172], [7.148, 0.775, 16.291], [5.41, 7.552, 23.484], [1.91, 2.303, 23.486], [0.159, 8.848, 23.862], [5.505, 8.547, 19.792], [0.354, 2.388, 18.994], [5.462, 9.791, 18.215], [8.909, 0.827, 22.096], [1.858, 8.684, 19.688], [5.408, 8.8, 21.899], [7.153, 0.738, 18.423], [7.175, 9.976, 20.242], [5.41, 6.077, 22.094], [9.167, 3.051, 15.706], [7.157, 8.848, 23.858], [0.171, 9.877, 20.267], [7.16, 3.599, 23.86], [1.964, 7.118, 18.355], [0.156, 3.599, 23.857], [0.159, 4.967, 22.383], [8.91, 7.552, 23.487], [8.91, 6.079, 22.096], [8.418, 6.987, 16.673], [8.839, 3.356, 19.73], [2.042, 4.577, 18.361], [0.202, 4.631, 20.296], [8.191, 6.322, 13.88], [9.13, 8.763, 13.915], [5.193, 0.181, 15.084], [10.482, 5.252, 14.199], [0.234, 5.317, 16.622], [3.56, 0.498, 16.34], [10.026, 6.942, 13.161], [4.717, 6.921, 15.549], [6.644, 9.126, 14.528], [3.743, 8.584, 15.419], [2.096, 9.863, 18.093], [8.948, 5.177, 15.608], [1.922, 9.632, 15.807], [1.46, 7.131, 13.036], [9.191, 8.886, 16.116], [7.124, 2.726, 15.586], [5.425, 2.111, 14.873], [7.171, 4.603, 16.503], [5.334, 4.626, 18.36], [8.944, 4.943, 18.461], [1.695, 4.634, 15.291], [5.634, 6.046, 14.018]]}, "structure_after_r2SCAN": {"cell_angstrom": [10.5, 10.5, 29.0], "elements": "O O O O O O Si O Si Si Si O O O O O Si Si Si O O O O O O Si Si Si O O O Si O O O O Si O O O O Si O O O O Si Si O O Si Si O O Si O O O O O Si Si Si Si O O O Si O O O Si O O Hf O O Hf Hf Hf O O O Hf O O O O Hf O O O Hf O O Hf O O O O Hf O Hf O O Hf O O O O O O Hf Hf Hf O Hf Hf O O O Hf Hf O Hf O O O Hf O Hf O O O O O O O O Hf Hf O O Hf O O O O Zr O O O Sn Zr O O O Sn Zr O Zr Sn O O O O Sn O", "tags": "010001100100101110101101100111011110100001101111011100001100000110101010222211121121122122122121222111221222211122111111122211121211212121222211111111111111111111111111", "positions_angstrom": [[2.609, 7.785, 8.125], [5.063, 3.693, 12.249], [5.663, 5.964, 8.342], [4.306, 8.141, 6.176], [8.296, 1.01, 6.013], [7.423, 8.28, 11.832], [3.154, 9.976, 12.472], [8.242, 5.737, 7.337], [5.286, 4.387, 8.276], [7.119, 5.266, 13.211], [10.488, 8.053, 6.29], [6.395, 3.799, 7.266], [2.94, 3.241, 10.965], [2.153, 3.563, 5.556], [5.572, 3.77, 9.721], [0.813, 9.582, 9.596], [3.54, 4.241, 12.099], [8.825, 5.439, 5.85], [1.271, 8.098, 9.011], [3.838, 4.085, 7.614], [4.234, 1.328, 9.514], [10.478, 3.959, 10.301], [0.274, 1.742, 5.846], [7.069, 5.072, 11.605], [7.724, 0.213, 12.674], [6.728, 1.001, 6.343], [0.624, 3.317, 6.091], [7.724, 9.145, 13.168], [7.651, 6.802, 9.643], [8.746, 9.071, 9.567], [6.477, 1.127, 7.971], [5.497, 0.426, 9.057], [2.624, 0.612, 11.433], [6.482, 0.144, 10.32], [7.234, 2.44, 11.282], [6.797, 8.0, 7.361], [0.706, 3.252, 9.179], [1.538, 8.068, 5.773], [9.853, 0.628, 8.041], [2.889, 5.972, 6.101], [6.051, 10.086, 5.92], [2.54, 7.135, 11.589], [9.184, 0.806, 10.544], [4.785, 4.361, 5.197], [3.342, 8.548, 11.683], [1.655, 1.942, 9.277], [2.901, 1.751, 10.339], [9.822, 10.278, 9.437], [9.567, 6.902, 5.552], [2.821, 4.087, 13.505], [7.663, 0.897, 11.174], [8.382, 7.853, 10.576], [9.976, 4.324, 5.521], [4.895, 9.647, 8.241], [7.15, 6.618, 8.154], [6.222, 2.207, 5.36], [3.471, 5.794, 11.569], [1.607, 7.145, 10.266], [7.487, 4.775, 5.087], [0.604, 3.731, 7.645], [3.409, 4.463, 6.08], [5.507, 8.925, 6.923], [6.265, 3.812, 5.646], [6.267, 3.719, 11.172], [4.589, -0.111, 13.084], [0.049, 7.833, 7.942], [7.644, 3.858, 13.816], [2.859, 7.511, 6.541], [9.704, 7.221, 11.218], [9.984, 9.557, 5.942], [2.087, 9.884, 13.698], [9.77, 0.587, 6.434], [9.079, 3.156, 21.648], [2.086, 8.407, 21.655], [7.329, 9.821, 22.134], [3.829, 0.761, 23.663], [5.607, 1.564, 17.958], [3.99, 0.198, 18.131], [2.083, 2.963, 19.603], [5.581, 1.908, 23.236], [5.523, 6.744, 17.399], [1.569, 2.68, 15.856], [3.835, 8.452, 23.614], [10.554, 1.77, 16.671], [7.428, 7.132, 19.303], [2.082, 5.686, 21.846], [7.332, 6.012, 23.658], [0.183, -0.082, 16.012], [7.331, 4.571, 22.132], [2.082, 3.158, 21.651], [8.756, 9.371, 17.776], [5.584, 3.154, 21.65], [3.83, 9.82, 22.137], [0.591, 7.905, 15.613], [9.081, 8.405, 21.652], [7.244, 5.492, 18.057], [0.333, 6.012, 23.66], [5.58, 0.434, 21.848], [7.332, 0.762, 23.658], [8.773, 1.845, 17.831], [0.532, 5.484, 18.352], [3.84, 4.288, 20.035], [9.08, 1.909, 23.234], [3.832, 3.203, 23.608], [4.081, 7.019, 19.662], [2.083, 7.156, 23.238], [2.082, 0.435, 21.847], [0.331, 0.763, 23.661], [3.833, 6.01, 23.659], [3.838, 9.553, 19.944], [10.509, 7.121, 19.368], [3.638, 1.749, 19.424], [0.331, 9.822, 22.136], [3.832, 4.571, 22.132], [9.099, 8.484, 19.561], [7.324, 1.815, 19.804], [5.557, 2.902, 19.527], [3.822, 5.563, 18.288], [7.301, 4.327, 19.918], [3.446, 5.48, 16.014], [7.299, 0.608, 16.032], [5.582, 7.158, 23.234], [2.081, 1.908, 23.236], [0.33, 8.453, 23.612], [5.669, 8.204, 19.488], [0.562, 2.059, 18.688], [5.632, 9.506, 17.94], [9.081, 0.432, 21.846], [2.03, 8.36, 19.452], [5.58, 8.406, 21.649], [7.314, 0.457, 18.167], [7.318, 9.64, 19.991], [5.582, 5.683, 21.844], [9.31, 2.869, 15.484], [7.329, 8.454, 23.608], [0.347, 9.544, 20.024], [7.331, 3.205, 23.61], [2.127, 6.798, 18.16], [0.328, 3.204, 23.607], [0.331, 4.572, 22.133], [9.082, 7.158, 23.237], [9.082, 5.684, 21.846], [8.596, 6.76, 16.508], [9.005, 3.026, 19.482], [2.208, 4.272, 18.127], [0.362, 4.26, 20.053], [8.365, 6.23, 13.735], [9.237, 8.709, 13.757], [5.33, 0.063, 14.893], [10.643, 5.12, 13.981], [0.394, 5.131, 16.408], [3.689, 0.29, 16.124], [10.206, 6.88, 13.046], [4.911, 6.742, 15.44], [6.754, 8.958, 14.451], [3.881, 8.351, 15.249], [2.28, 9.52, 17.842], [9.112, 4.991, 15.378], [2.064, 9.361, 15.591], [1.633, 7.097, 12.934], [9.332, 8.653, 15.915], [7.284, 2.568, 15.347], [5.553, 1.999, 14.691], [7.312, 4.432, 16.266], [5.518, 4.338, 18.133], [9.119, 4.618, 18.222], [1.844, 4.482, 15.118], [5.814, 5.935, 13.886]]}, "run_times": ["melt and quench of 2 cells with the learned potential PET-MAD, 64 runs (168 atoms): 2,034 to 7,077 s each on 4 vCPUs (AMD EPYC, Intel Xeon).", "r²SCAN relaxation, 127 runs (168 atoms): 129 to 1,223 s each on 16 vCPUs (AMD EPYC, Intel Xeon).", "HSE06 single point, 4 runs (168 atoms): 592 to 696 s each on 16 vCPUs (AMD EPYC, Intel Xeon)."]}